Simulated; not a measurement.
{"formula": "EuAu5", "space_group": "P6/mmm", "property": "plasma frequency and Fermi velocity", "method": {"name": "r²SCAN", "program": "The DFT code and BoltzTraP2 26.3.1", "known_error": "In our tests on 28 metals, its plasma frequencies missed the measured ones by 13% in the median and were mostly too high, most of all in the magnets Fe and FeSn, at 1.7 and 2.6 times the measured."}, "notes": ["BoltzTraP2 interpolated the bands from 840 irreducible k-points. The sums over the Fermi surface are at 300 K, without spin–orbit coupling. The plasma frequency is Drude's, unscreened. All electrons are taken to have one mean free path λ, which isn't calculated. Correlations that make electrons heavier are left out.", "These are the figures of the magnetic order that is given, and can change much with that order.", "The remaining notes are on the crystal's structure and ground state.", "r²SCAN puts Eu's filled 4f levels too high, which narrows the gap of a compound of divalent Eu or closes it, and its volume can be 5% too small.", "r²SCAN can choose the wrong magnetic order in a metal."], "caution": "The crystal's structure or ground state is in some doubt; see the notes after the results.", "values": {"plasma_frequency_eV": 5.76, "rms_fermi_velocity_1e5_m_per_s": 8.39, "resistivity_times_mean_free_path_1e-16_ohm_m2": 13.5, "lowest_plasma_frequency_eV": 4.67, "highest_plasma_frequency_eV": 7.48, "resistivity_times_mean_free_path_along_best_axis_1e-16_ohm_m2": 8.44, "resistivity_times_mean_free_path_along_worst_axis_1e-16_ohm_m2": 19.2, "spin_polarisation_of_current_percent": -10}, "structure": {"cell": {"a": 5.6, "c": 4.642}, "sites": [["Eu", "1a", 0, 0, 0], ["Au", "2c", "1/3", "2/3", 0], ["Au", "3g", 0.5, 0, 0.5]], "relaxed_in": "r²SCAN", "starting_structure": "a measured one from the Crystallography Open Database"}, "ground_state": {"method": "r²SCAN", "program": "dft", "energy_above_hull_meV_per_atom": 4, "magnetic_order": "ferromagnetic"}, "notes_on_the_results": {"notes": ["The plasma frequency is 4.67 eV in the ab plane and 7.48 along c, with a root mean square of 5.76.", "The resistivity times λ is 19.2 × 10⁻¹⁶ Ω m² in the ab plane and 8.44 along c, with a harmonic mean of 13.5.", "The mean plasma frequency is 3.87 eV for the majority spin and 4.27 eV for the minority spin, which add in squares. In these sums the two spins have 0.24 and 0.14 states per eV and atom, with root-mean-square velocities of 7.05 and 10.3 × 10⁵ m/s. With one relaxation time, the current's spin polarisation is 10%, in favour of the minority spin.", "The remaining notes are on the crystal's structure and ground state.", "Spin–orbit coupling takes the ground state's density of states at the Fermi level from 0.41 to 0.57 per eV per atom. So large a change may come from a sharp peak, and is then unreliable."]}, "run_times": {"this_property": ["r²SCAN single point with band energies, 8 runs (6 atoms, 972 k-points, spin-polarised): from 13 s (bands at 72 k-points) to 29 s (bands at 320 k-points) on 16 vCPUs (AMD EPYC), summing to 2.6 min.", "BoltzTraP2, band interpolation and Boltzmann transport, 4 runs (6 atoms, 15 bands): from 25 s (72 irreducible k-points) to 32 s (840 irreducible k-points) on 4 vCPUs (AMD EPYC), summing to 1.9 min.", "Together these used 49 vCPU-minutes."]}}